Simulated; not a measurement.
{"fragment": "Ni(PF3)3", "formula": "NiP3F9", "face": "NiSi(111)", "about": "Part of a network of reactions for the thermal atomic layer deposition of NiSi on itself. The slab was cut from the crystal at rev-vdW-DF2's lattice (a = 5.156, b = 3.364, c = 5.600 Å), and is 8.2 Å thick, with its lowest 57% of atoms held and Ni and Si outermost. In rev-vdW-DF2 it had the lowest surface energy, by only 1 to 3%, of 39 endings of 9 low-index faces that aren't polar, each in its smallest cell, at chemical potentials midway between those of the film's equilibria with its two neighbouring solids. In rev-vdW-DF2's tests of this slab with Cl, CO and an adatom, a finer k-mesh than the energies' moved an energy of adsorption by up to 0.01 eV (0.8%), a wider cell (where the site was the same) by 0.009 eV (0.7%), and more held layers by 0.03 eV (2.3%), where the percentages are of those energies' mean size.", "method": "Plane-wave PAW DFT. rev-vdW-DF2 made the structures and vibrations, from starts that learned potentials proposed, and r²SCAN+rVV10, optB88-vdW and RPBE are single points on those structures. optB88-vdW is close kin to rev-vdW-DF2, so their agreement shows little, and RPBE has no dispersion, so it binds large fragments too weakly. A star marks what is adsorbed. Each fragment is alone in its cell on a clean face, where a film that grows is crowded and rough. Energies are electronic, with no zero-point energy unless they say so. The slab is Ni56Si64, with its lowest 68 atoms held, in a cell of 1.54 nm² by 25 Å, with a dipole correction. Its k-mesh is 2×2 shifted for structures and 3×3 shifted for energies, which are extrapolated from a Gaussian smearing of 0.2 eV. Each energy had a search for lower electronic states. rev-vdW-DF2's also tested for a magnet, and the other methods have spin only where it found one. Free molecules and solids were relaxed in rev-vdW-DF2 too, in cells and meshes of their own, and each method has one cutoff for them and the slab. Atoms count as bonded within 1.22 times the sum of their covalent radii plus 0.1 Å, and hollows of different stacking aren't told apart. Wavenumbers are with the slab held still, so by the reduced mass the stretch of a bond to one of its atoms is too low, by up to about half where that atom is much the lighter.", "search": "The learned potential PET-MAD relaxed 112 starts, which were made by docking it at random sites. It then tried 96 changes to the lowest. Another learned potential relaxed 144 more starts. DFT relaxed 4 of the proposed structures.", "known_errors": ["Against 9 binding energies of H, O and small molecules on Ru, Rh and Ir, derived from measurements, the mean absolute error was 0.33 eV (29% of the mean size) in rev-vdW-DF2, 0.49 (43%) in r²SCAN+rVV10, 0.33 (29%) in optB88-vdW and 0.29 (25%) in RPBE. In rev-vdW-DF2, all of them were too strong. RPBE's error is mostly that of NH₃ and two alkanes, which it binds too weakly or not at all. In rev-vdW-DF2, 7 differences between them of over 0.2 eV (0.61 on average) were 25% off, and 100% had the right sign. So rev-vdW-DF2 missed our pass mark (0.2 eV and 25%, with differences under 50% off and 85% right in sign). Trends between faces are barely tested. No measured case had a halogen, a precursor or a large ligand, or was on Mo or a compound.", "In all 26 whole reactions that were checked against tabulated enthalpies (of metal halides, carbonyls and RuO₄), all four methods put the way from the gaseous precursor to the film too far uphill, by a mean 1.6 to 1.9 eV a molecule (47% to 57% of the mean size). Their spread doesn't show this error, and how it's shared among the steps is unknown.", "A random 75 early fragments were searched again, about three times as hard and from another seed. In rev-vdW-DF2 that found a state over 0.1 eV lower (3% of a mean formation energy) in 6 of them, by at most 0.8 eV. The larger ones among them had had about 50 to 65 starts on PET-MAD, where later ones have 112."], "first_starts_that_became_something_else_on_PET-MAD": {"Ni(PF2)(PF3)2* + F*": 26, "Ni(PF2)2(PF3)* + 2 F*": 24, "Ni(PF2)(PF)(PF3)* + 3 F*": 6, "Ni(PF)(PF3)2* + 2 F*": 4, "others": 18}, "formation_energy_eV": {"reaction": "Ni(solid) + 9 HF(g) + 3 PH3(g) → Ni(PF3)3* + 9 H2(g)", "rev-vdW-DF2": -6.97, "r²SCAN+rVV10": -7.7, "optB88-vdW": -7.49, "RPBE": -4.4, "range": "3.30 eV, 50% of their mean size (0.73 eV without RPBE)", "signs": "agree"}, "in_rev-vdW-DF2": {"bonded": "Ni to 1 Ni and 1 Si", "bonds_to_the_slab_Å": {"Ni1–Si(s)": [2.39], "Ni1–Ni(s)": [2.65]}, "own_bonds_Å": {"Ni1–P3": 2.08, "F2–P3": 1.58, "P3–F4": 1.58, "P3–F5": 1.58, "Ni1–P7": 2.12, "F6–P7": 1.58, "P7–F8": 1.58, "P7–F9": 1.58, "Ni1–P11": 2.11, "F10–P11": 1.59, "P11–F12": 1.58, "P11–F13": 1.59}, "bader_charge_e": -0.23, "bader_charges_e": {"Ni1": -0.06, "F2": -0.8, "P3": 2.37, "F4": -0.81, "F5": -0.79, "F6": -0.8, "P7": 2.31, "F8": -0.8, "F9": -0.79, "F10": -0.81, "P11": 2.34, "F12": -0.8, "F13": -0.79}, "work_function_eV": {"clean": 4.92, "with_it": 5.11}, "d_band_centre_of_the_bonded_atoms_when_clean_eV": -2.01, "largest_move_of_a_slab_atom_Å": 0.09, "wavenumbers_cm-1": "15 19 30 35 38 43 59 62 65 71 77 109 153 172 175 198 200 205 272 282 303 331 336 345 349 358 363 476 480 491 783 789 797 805 808 819 823 829 849", "poses_and_their_eV_above_it_on_the_structures_mesh": [["Ni to 1 Ni and 1 Si", 0.0], ["Ni to 2 Ni and 2 Si; P to 1 Ni", 0.12], ["Ni to 2 Ni and 1 Si", 0.35]], "structure_Å": "Ni1 0.00 0.00 2.05; F2 2.64 1.48 2.98; P3 1.07 1.54 2.95; F4 0.91 3.05 2.51; F5 0.84 1.76 4.50; F6 -3.00 -1.01 2.79; P7 -1.92 0.13 2.94; F8 -2.87 1.39 2.78; F9 -1.88 0.14 4.53; F10 2.20 -2.35 2.47; P11 0.79 -1.77 2.89; F12 -0.02 -3.13 2.91; F13 1.08 -1.71 4.45; Ni(s) -0.01 -1.42 -0.20; Si(s) 1.14 0.56 0.03"}, "run_times": ["a search for a fragment's poses with the learned potential PET-MAD (133 atoms): 1,932 s on 16 vCPUs (AMD EPYC).", "relaxations with a learned potential, and not DFT (133 atoms): 33 s on one shared H100.", "rev-vdW-DF2 relaxation of a slab, 5 runs (120 to 133 atoms): 55 to 655 s each on 16 vCPUs (AMD EPYC).", "rev-vdW-DF2 single point on a slab, with a search for lower electronic states, 3 runs (120 to 133 atoms): 33 to 877 s each on 16 vCPUs (AMD EPYC).", "r²SCAN+rVV10 single point on a slab, with a search for lower electronic states, 2 runs (120 to 133 atoms): 320 to 370 s each on 16 vCPUs (AMD EPYC).", "optB88-vdW single point on a slab, with a search for lower electronic states, 2 runs (120 to 133 atoms): 96 to 115 s each on 16 vCPUs (AMD EPYC).", "RPBE single point on a slab, with a search for lower electronic states, 2 runs (120 to 133 atoms): 73 to 85 s each on 16 vCPUs (AMD EPYC).", "rev-vdW-DF2 force constants of an adsorbate by finite differences in the DFT code, 3 runs (133 atoms): 837 to 910 s each on 16 vCPUs (AMD EPYC)."]}